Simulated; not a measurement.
{"material": "amorphous SiO₂/largely crystalline HfO₂ with an oxide layer of 75% Ba and 25% Ti", "family": "dipole layers between amorphous silica and largely crystalline hafnia", "design": {"dopant": "Ba", "codopant": "Ti", "share": 25}, "added_cations_1e14_per_cm2": {"Ba": 5.44, "Ti": 1.81}, "method": "Learned potentials made this structure. NEP89 quenched the two films, and PET-MAD relaxed them, and then, with every mass set to 25 u, melted the middle of the stack at 5000 K, held it at 3200 K for 4.5 ps, cooled it to 1400 K in 9 ps and then to 100 K, and relaxed it. r²SCAN at 500 eV (PAW, Γ point, dipole correction) then relaxed it for up to 12 steps, towards 0.12 eV/Å. Atoms tagged 0 stayed where the potentials put them, and those tagged 2 moved as one body. The undoped stacks' and crystalline oxides' values were calculated beforehand in the DFT code, with the same PAW files. A threshold shift is the vacuum step of a blank, which is the same stack with a layer of HfO₂, less this stack's.", "check_against_measurements": "This method missed its check: for six elements, differences between mean shifts were 0.32 V off, where 0.25 was allowed and predicting no change gives 0.44. That supports a large change's direction, and not its size. The other quantities are unchecked. No measured shift was compared for Ba. Measured with Ti alone, in other stacks: about +0.25 V for 1 nm of its oxide (Maeng et al., Applied Physics Letters 96, 082905, 2010).", "limits": "There is no silicon channel, gate metal or fixed charge, and the layer was put at the interface by hand. The potentials have no explicit long-range electrostatics. PET-MAD's energies favour large dipoles more than r²SCAN's do, so it probably exaggerates differences between layers. The slab's free faces can set its gap. The melt's height is fixed by an assumed volume for each oxide, which the added thickness mostly repeats.", "note": "This is one small glass. Its step scatters from glass to glass by 0.6 to 1.2 V, depending on the layer, so only the mean of many is a prediction. A state's shares are as the DFT code divides it among the atoms, and another division would give other shares.", "zero_of_the_shifts": "The blank only adds HfO₂ to HfO₂, which should shift nothing, yet its vacuum step lies 0.26 ± 0.05 V from that of the stack with no layer, for an unknown cause. So the zero of these shifts is unsure by about that much, and those from the blank were mostly more negative than the measured ones.", "threshold_shift_of_all_cells_V": {"mean": -1.033, "standard_error": 0.081, "cells": 127, "mean_from_the_stack_with_no_layer": -0.768}, "r2SCAN": {"vacuum_step_hafnia_less_silica_eV": -0.699, "slab_gap_eV": 4.012, "highest_filled_state_shares": {"Si": 0.02, "O": 0.94, "Hf": 0.01, "Ba": 0.04, "Ti": 0.0}, "lowest_empty_state_shares": {"Si": 0.0, "O": 0.26, "Hf": 0.08, "Ba": 0.02, "Ti": 0.64}, "threshold_shift_V": -0.693, "largest_force_left_eV_per_angstrom": 0.586, "dopants": {"Ba": {"effective_coordination_number": 5.37, "oxygen_bond_angstrom": 2.695, "share_of_its_oxygens_on_Si": 0.33, "share_of_its_oxygens_on_Hf": 0.62}, "Ti": {"effective_coordination_number": 4.29, "oxygen_bond_angstrom": 1.873, "share_of_its_oxygens_on_Si": 0.33, "share_of_its_oxygens_on_Hf": 0.56}}, "Si_O_Si_bridges": 45, "oxygens_on_one_Si": 6, "O_O_bonds": 0}, "structure_from_the_learned_potentials": {"cell_angstrom": [10.5, 10.5, 30.0], "elements": "Si O O O O O O O O O Si Si O Si O O O O O Si O O Si Si Si O O Si O O O O O Si Si Si Si O O O Si O Si O O Si O Si O O O O O O O Si Si O O Si O Si Si O O Si O O O O O Si Hf Hf O Hf Hf O O O Hf O Hf O O O O O O O O O O O Hf Hf O O O O O O O O O O O Hf O O O Hf O Hf Hf O Hf O O Hf O Hf Hf O O Hf O O Hf O O Hf Hf O Hf O O O Hf O Hf O O Hf Ba O Ba O O Ba Ti O Ba O O O Ba Ba O O Ti O", "tags": "010010000000111110100001100110100011110101010110101010110010011000011110111212122212222222211122112221121221121212111212122211122111212111121221111111111111111111", "positions_angstrom": [[1.001, 0.464, 6.496], [0.67, 9.106, 10.159], [0.733, 9.462, 5.87], [10.414, 1.648, 6.155], [2.692, 8.446, 11.711], [9.079, 9.995, 8.833], [3.467, 5.588, 7.708], [7.79, 6.24, 5.508], [2.524, 7.428, 5.883], [0.857, 7.606, 7.821], [3.625, 1.691, 6.96], [9.263, 5.832, 6.091], [6.254, 1.472, 12.644], [4.029, 9.353, 11.798], [3.355, 4.799, 15.183], [6.682, 3.996, 12.018], [7.094, 6.557, 11.938], [1.061, 4.887, 8.058], [4.708, 2.608, 14.611], [0.24, 6.236, 8.451], [2.949, 3.075, 7.446], [9.174, 3.035, 8.188], [0.988, 7.881, 6.219], [7.738, 5.128, 11.473], [2.331, 3.762, 11.487], [4.939, 6.402, 5.56], [7.831, 2.153, 6.13], [0.469, 1.3, 11.996], [0.043, 6.293, 10.033], [4.55, 7.909, 7.64], [5.141, 2.054, 10.351], [6.599, 3.22, 8.188], [0.977, 0.293, 8.102], [2.572, 4.368, 8.321], [6.391, 2.42, 11.393], [0.051, 10.39, 9.374], [0.106, 6.014, 11.603], [7.41, 8.952, 10.686], [10.41, 6.859, 5.498], [5.26, 8.347, 12.25], [3.802, 6.824, 6.675], [7.722, 2.352, 10.414], [9.294, 2.764, 6.564], [10.026, 1.986, 13.06], [5.089, 1.95, 6.292], [6.372, 7.812, 11.2], [2.76, 4.12, 9.943], [7.906, 3.385, 9.165], [1.747, 2.266, 11.614], [3.947, 0.714, 8.193], [3.484, 3.886, 12.635], [9.305, 6.053, 7.715], [10.37, 1.041, 10.487], [6.349, 5.993, 7.67], [1.238, 4.917, 11.974], [3.331, 3.467, 14.262], [7.565, 9.588, 9.164], [6.233, 4.165, 5.733], [0.362, 7.484, 12.283], [6.339, 5.727, 6.063], [6.504, 0.295, 8.938], [4.993, 0.683, 9.448], [1.119, 8.834, 11.684], [2.498, 0.951, 6.048], [7.126, 8.416, 8.145], [6.422, 2.822, 6.601], [9.533, 4.225, 5.838], [9.234, 5.282, 12.162], [5.612, 7.154, 9.939], [7.965, 4.852, 9.893], [4.45, 9.955, 10.36], [5.906, 7.376, 8.375], [1.962, 3.757, 20.197], [10.338, 2.172, 18.472], [0.8, 1.859, 20.265], [8.87, 7.049, 24.073], [5.605, 5.898, 20.242], [1.867, 8.303, 22.489], [3.499, 9.922, 20.734], [1.87, 0.328, 22.683], [3.619, 9.715, 22.972], [5.369, 8.303, 22.491], [8.48, 6.92, 16.823], [0.122, 5.899, 24.496], [3.619, 3.092, 24.444], [8.87, 5.576, 22.687], [0.119, 8.339, 24.445], [5.368, 3.052, 22.487], [7.115, 3.091, 24.443], [7.119, 8.341, 24.448], [3.621, 0.652, 24.497], [6.196, 10.197, 14.58], [3.952, 4.545, 20.887], [9.052, 0.557, 18.854], [3.62, 4.464, 22.972], [0.119, 9.714, 22.975], [2.15, 5.827, 19.69], [4.887, 7.564, 19.546], [0.12, 3.09, 24.442], [7.118, 0.652, 24.502], [1.87, 3.054, 22.487], [7.119, 9.492, 20.835], [0.136, 4.438, 20.912], [3.62, 5.901, 24.5], [1.79, 8.598, 18.952], [8.868, 8.303, 22.491], [5.371, 0.328, 22.683], [1.7, 0.094, 19.906], [7.709, 4.998, 15.93], [5.368, 5.578, 22.684], [1.377, 3.584, 18.28], [7.119, 9.714, 22.977], [0.172, 9.476, 20.805], [1.871, 7.048, 24.071], [7.738, 3.717, 17.503], [6.941, 7.721, 15.823], [5.359, 9.577, 19.909], [8.868, 0.327, 22.688], [7.007, 1.832, 17.146], [5.37, 1.799, 24.071], [5.968, 9.702, 17.93], [8.869, 1.799, 24.072], [5.369, 7.049, 24.073], [7.118, 5.902, 24.497], [5.697, 4.292, 18.79], [5.415, 9.047, 16.089], [5.802, 1.08, 19.785], [0.12, 0.651, 24.498], [1.87, 1.8, 24.07], [8.45, 5.574, 18.329], [10.063, 6.893, 20.28], [1.45, 7.447, 20.474], [7.118, 4.465, 22.972], [8.786, 3.294, 19.235], [0.12, 4.464, 22.972], [10.307, 7.009, 16.126], [6.966, 4.324, 20.928], [9.471, 2.913, 16.715], [8.753, 8.47, 20.22], [1.872, 5.578, 22.681], [8.831, 5.099, 20.265], [3.615, 8.342, 24.442], [8.868, 3.053, 22.489], [5.278, 2.85, 20.316], [5.614, 5.916, 14.464], [8.482, 8.425, 18.262], [0.703, 9.575, 16.06], [7.445, 6.771, 20.477], [8.733, 10.32, 16.223], [2.442, 6.338, 17.197], [4.803, 0.756, 14.144], [3.762, 0.011, 12.854], [0.08, 4.207, 14.799], [3.975, 0.1, 15.665], [3.405, 2.285, 19.798], [4.111, 7.669, 15.837], [8.022, 1.582, 14.531], [3.517, 2.181, 17.145], [2.051, 2.605, 14.671], [1.338, 0.672, 17.997], [7.79, 0.167, 17.674], [0.833, 10.216, 12.524]]}, "structure_after_r2SCAN": {"cell_angstrom": [10.5, 10.5, 30.0], "elements": "Si O O O O O O O O O Si Si O Si O O O O O Si O O Si Si Si O O Si O O O O O Si Si Si Si O O O Si O Si O O Si O Si O O O O O O O Si Si O O Si O Si Si O O Si O O O O O Si Hf Hf O Hf Hf O O O Hf O Hf O O O O O O O O O O O Hf Hf O O O O O O O O O O O Hf O O O Hf O Hf Hf O Hf O O Hf O Hf Hf O O Hf O O Hf O O Hf Hf O Hf O O O Hf O Hf O O Hf Ba O Ba O O Ba Ti O Ba O O O Ba Ba O O Ti O", "tags": "010010000000111110100001100110100011110101010110101010110010011000011110111212122212222222211122112221121221121212111212122211122111212111121221111111111111111111", "positions_angstrom": [[1.001, 0.464, 6.496], [0.659, 9.117, 10.162], [0.733, 9.462, 5.87], [10.414, 1.648, 6.155], [2.718, 8.478, 11.695], [9.079, 9.995, 8.833], [3.467, 5.588, 7.708], [7.79, 6.24, 5.508], [2.524, 7.428, 5.883], [0.857, 7.606, 7.821], [3.625, 1.691, 6.96], [9.263, 5.832, 6.091], [6.467, 1.37, 12.549], [4.076, 9.342, 11.843], [4.045, 4.909, 15.065], [6.804, 3.959, 12.028], [7.177, 6.549, 11.894], [1.061, 4.887, 8.058], [5.085, 2.586, 14.418], [0.24, 6.236, 8.451], [2.949, 3.075, 7.446], [9.174, 3.035, 8.188], [0.988, 7.881, 6.219], [7.82, 5.112, 11.458], [2.458, 3.794, 11.476], [4.939, 6.402, 5.56], [7.831, 2.153, 6.13], [0.582, 1.351, 11.955], [0.068, 6.306, 10.029], [4.55, 7.909, 7.64], [5.187, 2.074, 10.359], [6.599, 3.22, 8.188], [0.977, 0.293, 8.102], [2.572, 4.368, 8.321], [6.475, 2.401, 11.371], [0.053, 10.403, 9.38], [0.186, 6.03, 11.595], [7.418, 8.946, 10.676], [10.41, 6.859, 5.498], [5.284, 8.294, 12.233], [3.802, 6.824, 6.675], [7.781, 2.329, 10.378], [9.294, 2.764, 6.564], [10.202, 2.103, 13.032], [5.089, 1.95, 6.292], [6.399, 7.79, 11.188], [2.82, 4.141, 9.917], [7.906, 3.385, 9.165], [1.888, 2.288, 11.587], [3.947, 0.714, 8.193], [3.67, 3.946, 12.543], [9.305, 6.053, 7.715], [10.439, 1.096, 10.459], [6.349, 5.993, 7.67], [1.348, 4.952, 11.954], [3.776, 3.575, 14.186], [7.565, 9.588, 9.164], [6.233, 4.165, 5.733], [0.404, 7.503, 12.274], [6.339, 5.727, 6.063], [6.504, 0.295, 8.938], [5.0, 0.696, 9.464], [1.149, 8.866, 11.682], [2.498, 0.951, 6.048], [7.126, 8.416, 8.145], [6.422, 2.822, 6.601], [9.533, 4.225, 5.838], [9.317, 5.271, 12.134], [5.628, 7.135, 9.933], [7.984, 4.855, 9.871], [4.459, 10.003, 10.415], [5.906, 7.376, 8.375], [2.825, 3.94, 20.159], [11.119, 2.362, 18.498], [1.607, 2.034, 20.276], [9.768, 7.195, 24.053], [6.486, 6.034, 20.287], [2.764, 8.45, 22.469], [4.38, 10.066, 20.756], [2.767, 0.475, 22.663], [4.516, 9.862, 22.952], [6.266, 8.45, 22.471], [9.213, 6.975, 16.82], [1.02, 6.046, 24.476], [4.516, 3.239, 24.424], [9.767, 5.723, 22.667], [1.017, 8.485, 24.425], [6.265, 3.199, 22.467], [8.013, 3.238, 24.423], [8.016, 8.488, 24.428], [4.518, 0.798, 24.477], [6.609, 10.068, 14.284], [4.822, 4.671, 20.867], [9.788, 0.744, 18.58], [4.517, 4.61, 22.952], [1.017, 9.86, 22.955], [3.035, 6.008, 19.629], [5.779, 7.709, 19.626], [1.017, 3.237, 24.422], [8.016, 0.798, 24.482], [2.767, 3.2, 22.467], [8.032, 9.65, 20.814], [1.035, 4.593, 20.89], [4.517, 6.048, 24.48], [2.614, 8.813, 18.92], [9.766, 8.45, 22.471], [6.269, 0.474, 22.663], [2.597, 0.338, 19.912], [8.458, 5.107, 15.938], [6.266, 5.724, 22.664], [2.181, 3.763, 18.269], [8.016, 9.86, 22.957], [1.044, 9.666, 20.786], [2.768, 7.195, 24.051], [8.487, 3.921, 17.555], [7.736, 7.824, 15.822], [6.212, 9.664, 20.004], [9.766, 0.474, 22.668], [7.358, 2.279, 17.134], [6.267, 1.945, 24.051], [6.612, 9.832, 18.029], [9.766, 1.946, 24.052], [6.266, 7.195, 24.053], [8.015, 6.049, 24.477], [6.529, 4.445, 18.82], [6.252, 9.192, 16.088], [6.834, 1.249, 19.692], [1.017, 0.798, 24.478], [2.768, 1.947, 24.05], [9.155, 5.72, 18.38], [10.98, 7.029, 20.303], [2.36, 7.636, 20.428], [8.015, 4.611, 22.952], [9.606, 3.474, 19.264], [1.018, 4.611, 22.952], [10.997, 7.011, 16.073], [7.839, 4.471, 20.92], [10.112, 2.953, 16.74], [9.655, 8.588, 20.219], [2.769, 5.725, 22.66], [9.709, 5.259, 20.294], [4.513, 8.489, 24.422], [9.766, 3.199, 22.468], [6.138, 2.971, 20.284], [6.27, 6.06, 14.559], [9.542, 8.423, 18.253], [0.63, 9.777, 16.673], [8.336, 6.926, 20.516], [8.515, 10.484, 16.311], [3.067, 6.529, 17.052], [5.172, 0.68, 14.079], [3.891, -0.072, 12.996], [0.461, 4.311, 14.736], [4.748, 0.219, 15.8], [4.256, 2.358, 19.805], [4.988, 7.766, 15.946], [8.219, 1.711, 14.489], [4.217, 2.359, 17.056], [2.474, 2.842, 14.748], [2.126, 0.886, 18.031], [8.056, 0.704, 17.872], [0.91, 10.278, 12.475]]}, "run_times": ["melt and quench of 2 cells with the learned potential PET-MAD, 64 runs (162 atoms): 2,388 to 5,431 s each on 4 vCPUs (AMD EPYC, Intel Xeon).", "r²SCAN relaxation, 127 runs (162 atoms): 102 to 823 s each on 16 vCPUs (AMD EPYC, Intel Xeon).", "HSE06 single point, 4 runs (162 atoms): 502 to 1,070 s each on 16 vCPUs (AMD EPYC, Intel Xeon)."]}